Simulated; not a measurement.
{"material": "amorphous Ga₀.₈Nd₀.₂O₁.₅ on monolayer WSe₂", "family": "amorphous insulators on monolayer channels", "design": {"channel": "WSe2", "host": "Ga", "guest": "Nd", "share": 0.2, "nitrogen": 0}, "what": "one cell of amorphous Ga₀.₈Nd₀.₂O₁.₅", "formula": "Ga37Nd9O69", "method": "Quenched from the melt with the learned potential PET-MAD, which also gave the vibrations, and relaxed with its cell in r²SCAN (our DFT code). The gap with vibrations is from one snapshot, so its difference from the gap at rest is noisy. A gap is at Γ. It passes over one filled level for every 20 anions, and up to as many empty ones that are spread over fewer than ten atoms. The optical permittivity is from r²SCAN in VASP.", "check_against_measurements": {"summary": "This method failed its check, against 20 barriers for holes by photoemission on MoS₂ and WS₂ of one or more layers. A change of insulator was 1.31 eV off (root mean square), where 0.5 was allowed and predicting no change gives 1.28. The values were 1.0 eV off, and the worst, one each of TiO₂ and ZnO, 2.5 eV. Three changes of channel on silica were 0.95 eV off, against 0.57. Six conduction edges by internal photoemission were from 0.4 eV too low to 1.4 eV too high. These figures are from before hydrogen was tethered to the anions in the melt. The channel's gap, which the barrier for electrons subtracts, is unchecked, as are the density, the permittivity and the bonds.", "properties": {}}, "known_limit": "Where our DFT code holds a lanthanide's 4f shell in the core, it uses pslibrary's PAW files with an added f projector. That projector was set by agreement with VASP, so a repeat in VASP isn't wholly independent.", "caveats": ["The learned potential treated Nd as La. DFT has Nd with its 4f shell in the core, so the edges leave out any 4f levels.", "By our own rule, a cell is partly crystallised if its cations' strongest Bragg peak is over half a perfect crystal's. Glassy ones have 0.15 to 0.4 of it, and some lie between.", "The hybrid's gaps of these glasses can miss those of real films by about 2 eV either way. Silica's is 9.9 eV against a measured 8.9 (Afanas'ev and Stesmans, 2000)."], "quench_ps": 15.0, "partly_crystallised": false, "density_g_cm3": 5.293, "optical_permittivity_zz": 3.502, "gap_ev": {"r2scan": 2.971, "hse06": 4.082, "dielectric_dependent_pbe0": 5.168, "dielectric_dependent_pbe0_with_vibrations": 5.053}, "cations": {"Ga": {"anions_around": 4.189, "median_bond_angstrom": 1.864}, "Nd": {"anions_around": 6.889, "median_bond_angstrom": 2.437}}, "largest_force_left_ev_angstrom": 0.024, "structure_from_learned_potential": {"lattice_angstrom": [[11.684, 0.0, 0.0], [0.0, 11.684, 0.0], [0.0, 0.0, 11.684]], "sites_fractional": [["O", 0.2748, 0.0214, 0.0891], ["O", 0.846, 0.5266, 0.9173], ["O", 0.9822, 0.8721, 0.5993], ["O", 0.8467, 0.1576, 0.0634], ["Ga", 0.1374, 0.943, 0.0632], ["Ga", 0.6475, 0.85, 0.9681], ["Ga", 0.2738, 0.0191, 0.7031], ["Ga", 0.0034, 0.5192, 0.5651], ["O", 0.6751, 0.7411, 0.691], ["Nd", 0.0846, 0.2857, 0.7513], ["O", 0.071, 0.1755, 0.2805], ["Ga", 0.2935, 0.0413, 0.439], ["Nd", 0.846, 0.9621, 0.4671], ["O", 0.1571, 0.5504, 0.5691], ["Ga", 0.6829, 0.3474, 0.3426], ["Ga", 0.921, 0.8964, 0.742], ["Ga", 0.4201, 0.5914, 0.9548], ["O", 0.1863, 0.7801, 0.4375], ["O", 0.8772, 0.604, 0.5146], ["Ga", 0.5933, 0.8258, 0.4114], ["O", 0.5158, 0.6058, 0.0874], ["Ga", 0.4771, 0.5055, 0.2243], ["O", 0.0107, 0.0244, 0.082], ["Ga", 0.0946, 0.7714, 0.31], ["O", 0.3288, 0.1911, 0.3851], ["O", 0.1566, 0.2748, 0.5268], ["Ga", 0.1889, 0.6827, 0.0763], ["Nd", 0.3423, 0.643, 0.4658], ["O", 0.4435, 0.6368, 0.2938], ["O", 0.0322, 0.4853, 0.3781], ["O", 0.8982, 0.4209, 0.1284], ["O", 0.5949, 0.9276, 0.8382], ["O", 0.9524, 0.0033, 0.8492], ["Ga", 0.884, 0.0183, 0.9849], ["O", 0.4778, 0.7916, 0.5057], ["O", 0.9081, 0.751, 0.8117], ["O", 0.6039, 0.1147, 0.6612], ["O", 0.5272, 0.8814, 0.0639], ["O", 0.0005, 0.5202, 0.7434], ["Ga", 0.8517, 0.687, 0.3805], ["Ga", 0.948, 0.1187, 0.1987], ["Ga", 0.8552, 0.441, 0.7678], ["O", 0.0784, 0.3835, 0.9412], ["Nd", 0.4862, 0.7918, 0.7038], ["O", 0.6828, 0.3023, 0.4982], ["O", 0.5997, 0.8141, 0.2562], ["O", 0.6368, 0.3676, 0.722], ["O", 0.8404, 0.0441, 0.2803], ["Ga", 0.5869, 0.2332, 0.7681], ["O", 0.1447, 0.6408, 0.2295], ["Ga", 0.9712, 0.4757, 0.0041], ["Ga", 0.7761, 0.2529, 0.9572], ["Nd", 0.5315, 0.1401, 0.4807], ["O", 0.3782, 0.9731, 0.326], ["O", 0.4942, 0.1396, 0.1145], ["O", 0.9502, 0.805, 0.3549], ["O", 0.1408, 0.0202, 0.4715], ["O", 0.2542, 0.4084, 0.7644], ["Ga", 0.0739, 0.1698, 0.4408], ["Ga", 0.1651, 0.4899, 0.2951], ["O", 0.6862, 0.7019, 0.9427], ["Ga", 0.4867, 0.7461, 0.1679], ["O", 0.7626, 0.5511, 0.712], ["Ga", 0.3043, 0.9101, 0.2081], ["O", 0.6195, 0.2174, 0.2821], ["O", 0.3956, 0.7258, 0.8803], ["O", 0.6692, 0.3371, 0.0388], ["O", 0.1697, 0.3905, 0.1749], ["Ga", 0.7209, 0.6335, 0.5769], ["O", 0.3315, 0.773, 0.1405], ["O", 0.1846, 0.1307, 0.7528], ["O", 0.2774, 0.5599, 0.0259], ["Ga", 0.5782, 0.4111, 0.5861], ["Ga", 0.3715, 0.3491, 0.8565], ["O", 0.6431, 0.9815, 0.4157], ["O", 0.6284, 0.4586, 0.2507], ["Ga", 0.8476, 0.2933, 0.5046], ["O", 0.2196, 0.8689, 0.6749], ["O", 0.8319, 0.5984, 0.2561], ["O", 0.9266, 0.1576, 0.5013], ["O", 0.3702, 0.0406, 0.577], ["Ga", 0.9144, 0.4642, 0.2773], ["Ga", 0.0242, 0.6442, 0.8427], ["Nd", 0.7193, 0.5409, 0.0798], ["Ga", 0.24, 0.5552, 0.7049], ["Ga", 0.6892, 0.0271, 0.7605], ["Ga", 0.2065, 0.4175, 0.0233], ["O", 0.7313, 0.7575, 0.4586], ["O", 0.1645, 0.8154, 0.9765], ["O", 0.7943, 0.9621, 0.6724], ["Nd", 0.655, 0.0115, 0.2028], ["Ga", 0.1272, 0.8705, 0.5501], ["O", 0.3726, 0.6259, 0.6583], ["O", 0.8404, 0.3461, 0.3521], ["Ga", 0.299, 0.3241, 0.4759], ["O", 0.6039, 0.5454, 0.5172], ["O", 0.9226, 0.38, 0.6092], ["O", 0.7626, 0.9341, 0.0351], ["O", 0.682, 0.148, 0.873], ["O", 0.0468, 0.6188, 0.0017], ["Ga", 0.2562, 0.7999, 0.8399], ["Nd", 0.4439, 0.0473, 0.95], ["O", 0.1455, 0.8859, 0.2153], ["O", 0.2927, 0.4518, 0.3798], ["O", 0.4702, 0.4629, 0.8907], ["Ga", 0.5622, 0.279, 0.1409], ["O", 0.4321, 0.3651, 0.177], ["O", 0.1727, 0.6703, 0.7961], ["Ga", 0.7639, 0.6749, 0.8093], ["Nd", 0.2852, 0.2177, 0.1833], ["O", 0.2954, 0.2931, 0.9878], ["O", 0.8712, 0.3028, 0.8414], ["O", 0.4433, 0.2134, 0.8227], ["O", 0.3416, 0.9381, 0.8254], ["O", 0.4458, 0.3309, 0.5409]]}, "structure_after_r2scan": {"lattice_angstrom": [[11.709, -0.048, 0.016], [-0.048, 11.511, 0.095], [0.016, 0.095, 11.596]], "sites_fractional": [["O", 0.2785, 0.025, 0.08], ["O", 0.843, 0.5239, 0.9184], ["O", 0.9774, 0.8721, 0.5936], ["O", 0.8419, 0.1586, 0.0644], ["Ga", 0.1378, 0.9491, 0.056], ["Ga", 0.6503, 0.847, 0.9724], ["Ga", 0.2758, 0.024, 0.7014], ["Ga", 0.0073, 0.518, 0.5596], ["O", 0.6788, 0.7389, 0.6968], ["Nd", 0.0842, 0.2877, 0.7519], ["O", 0.0724, 0.1745, 0.2785], ["Ga", 0.2922, 0.0441, 0.4344], ["Nd", 0.8443, 0.9615, 0.4621], ["O", 0.1597, 0.5555, 0.5677], ["Ga", 0.6843, 0.3445, 0.3447], ["Ga", 0.9147, 0.8964, 0.736], ["Ga", 0.4203, 0.5888, 0.9593], ["O", 0.1864, 0.7842, 0.4364], ["O", 0.8795, 0.6034, 0.5124], ["Ga", 0.5932, 0.8286, 0.4163], ["O", 0.5177, 0.6036, 0.0911], ["Ga", 0.4757, 0.5041, 0.2311], ["O", 0.0117, 0.0305, 0.0765], ["Ga", 0.094, 0.7748, 0.3084], ["O", 0.3306, 0.1967, 0.3821], ["O", 0.156, 0.2772, 0.5268], ["Ga", 0.1885, 0.6843, 0.0746], ["Nd", 0.3377, 0.6528, 0.4671], ["O", 0.443, 0.6376, 0.2991], ["O", 0.0339, 0.4833, 0.3807], ["O", 0.898, 0.4213, 0.1306], ["O", 0.5979, 0.923, 0.8399], ["O", 0.9369, 0.0028, 0.8466], ["Ga", 0.8798, 0.0182, 0.9876], ["O", 0.4758, 0.7963, 0.5101], ["O", 0.9099, 0.7489, 0.8095], ["O", 0.5969, 0.1126, 0.6615], ["O", 0.5285, 0.8823, 0.0658], ["O", 0.0035, 0.519, 0.7426], ["Ga", 0.8505, 0.6897, 0.3786], ["Ga", 0.9477, 0.1216, 0.1969], ["Ga", 0.8598, 0.4381, 0.7658], ["O", 0.077, 0.3822, 0.9417], ["Nd", 0.4927, 0.7846, 0.7081], ["O", 0.6825, 0.2979, 0.502], ["O", 0.5988, 0.817, 0.2601], ["O", 0.6309, 0.3685, 0.7258], ["O", 0.8386, 0.0448, 0.2778], ["Ga", 0.5797, 0.2307, 0.7681], ["O", 0.1427, 0.6422, 0.2295], ["Ga", 0.9702, 0.4756, 0.0034], ["Ga", 0.7723, 0.2536, 0.9553], ["Nd", 0.5295, 0.1417, 0.4803], ["O", 0.3759, 0.9789, 0.3191], ["O", 0.4977, 0.1374, 0.1121], ["O", 0.9502, 0.8097, 0.3525], ["O", 0.1406, 0.0223, 0.4692], ["O", 0.2521, 0.4021, 0.7604], ["Ga", 0.0729, 0.172, 0.44], ["Ga", 0.1676, 0.4899, 0.2971], ["O", 0.6898, 0.6973, 0.9495], ["Ga", 0.487, 0.7456, 0.1718], ["O", 0.7651, 0.5468, 0.7117], ["Ga", 0.3047, 0.9114, 0.2018], ["O", 0.6177, 0.2143, 0.2845], ["O", 0.3979, 0.7246, 0.8802], ["O", 0.6696, 0.3414, 0.0391], ["O", 0.1733, 0.3857, 0.181], ["Ga", 0.7254, 0.6346, 0.579], ["O", 0.3321, 0.7716, 0.1391], ["O", 0.1831, 0.1301, 0.757], ["O", 0.2763, 0.5593, 0.0288], ["Ga", 0.5771, 0.4128, 0.5873], ["Ga", 0.3666, 0.3435, 0.8579], ["O", 0.6429, 0.9863, 0.4163], ["O", 0.6275, 0.4577, 0.2533], ["Ga", 0.8467, 0.2888, 0.5079], ["O", 0.2098, 0.874, 0.6788], ["O", 0.8315, 0.5998, 0.2543], ["O", 0.9259, 0.1523, 0.5001], ["O", 0.3689, 0.0454, 0.5719], ["Ga", 0.9161, 0.4652, 0.2789], ["Ga", 0.0287, 0.6454, 0.8393], ["Nd", 0.7211, 0.5399, 0.0852], ["Ga", 0.2431, 0.5532, 0.7042], ["Ga", 0.6894, 0.0271, 0.7582], ["Ga", 0.2033, 0.4156, 0.0269], ["O", 0.7342, 0.7629, 0.4603], ["O", 0.1675, 0.8197, 0.9715], ["O", 0.7907, 0.9654, 0.6637], ["Nd", 0.653, 0.0133, 0.2053], ["Ga", 0.1236, 0.8733, 0.5497], ["O", 0.3768, 0.6224, 0.6559], ["O", 0.8409, 0.3453, 0.3549], ["Ga", 0.3003, 0.3267, 0.4767], ["O", 0.61, 0.547, 0.5153], ["O", 0.9275, 0.375, 0.6099], ["O", 0.7616, 0.9313, 0.0449], ["O", 0.677, 0.1465, 0.8738], ["O", 0.0472, 0.6203, 0.0004], ["Ga", 0.2596, 0.8016, 0.8353], ["Nd", 0.4497, 0.0392, 0.9494], ["O", 0.146, 0.8892, 0.2094], ["O", 0.296, 0.4612, 0.3842], ["O", 0.4638, 0.4605, 0.8894], ["Ga", 0.5618, 0.2796, 0.1413], ["O", 0.4315, 0.3626, 0.1802], ["O", 0.1782, 0.6674, 0.7966], ["Ga", 0.7678, 0.6668, 0.8156], ["Nd", 0.2903, 0.2137, 0.1812], ["O", 0.2908, 0.2902, 0.991], ["O", 0.8729, 0.2977, 0.8398], ["O", 0.438, 0.2062, 0.8267], ["O", 0.354, 0.9361, 0.8136], ["O", 0.4468, 0.3298, 0.5413]]}, "run_times": ["r²SCAN and HSE06 on the channel in our DFT code, 2 runs (3 to 12 atoms): 24 to 45 s each on 16 vCPUs (AMD EPYC, Intel Xeon).", "melt, quench and vibrations of the glass with PET-MAD, 6 runs (115 atoms): 2,088 to 3,039 s each on 4 vCPUs (AMD EPYC).", "r²SCAN relaxation of the glass in our DFT code, 6 runs (115 atoms): 258 to 354 s each on 16 vCPUs (AMD EPYC, Intel Xeon).", "levels of the glass in our DFT code, once with HSE06 and twice with dielectric-dependent PBE0, 6 runs (115 atoms): 352 to 759 s each on 16 vCPUs (AMD EPYC, Intel Xeon).", "melt and quench of the film with PET-MAD, 16 runs (147 atoms): 2,520 to 6,154 s each on 4 vCPUs (AMD EPYC).", "relaxation of the sheet on the film with PET-MAD and D3, 16 runs (183 atoms): 361 to 1,221 s each on 4 vCPUs (AMD EPYC, Intel Xeon).", "r²SCAN+rVV10 relaxation of the stack in our DFT code, 16 runs (183 atoms): 110 to 322 s each on 16 vCPUs (AMD EPYC, Intel Xeon)."]}